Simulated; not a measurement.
{"series": "Capture at the levels of C_O–Zr_Hf in monoclinic HfO₂", "what_changes": "the charge", "about": "These values are gathered from the members' own records, and the series may have further members that aren't given here. A pair of members is compared in the methods that have both. The methods disagree on it if two put it in opposite orders, each by more than any stated margin, and it's otherwise too close to tell if one is within that margin. Signs are counted likewise. A percentage is null where the mean size is within the margin. Agreement between methods doesn't show that they're right.", "quantities": [{"quantity": "the level above the valence band, in eV", "methods_and_checks": ["DFT, in supercells of 120 to 224 sites, with the screened hybrid HSE06, r²SCAN with 1/ε∞ of exact exchange (DD-r²SCAN), the middle-range hybrid HISS and plain r²SCAN. Each has its own band edges and its own curves, along the line between the two charges' minima. A small v is a vacancy. HSE06's levels passed their lab check, missing 55 measured ones, mostly in Si, Ge and GaN, by 0.13 eV on average (10% of the gap), while HISS's and r²SCAN's failed it. HSE06's differences within a host missed by 0.14 eV, nearly their own mean size, its only three in oxides were about 0.4 eV too shallow, and no gate oxide or silicon nitride was checked."], "members": [{"member": "(+3/+2)", "note": "It lies on site 2 of O's 2 kinds (3 Hf at a mean 2.08 Å in the crystal). +2 is never the stable charge. Its own record has further notes. In C_O–Zr_Hf(+3), C has left its site.", "HSE06": 2.97, "DD-r²SCAN": 3.48, "HISS": 3.58, "r²SCAN": 2.21}, {"member": "(+2/+1)", "note": "It lies on site 2 of O's 2 kinds (3 Hf at a mean 2.08 Å in the crystal). +2 is never the stable charge. Its own record has further notes.", "HSE06": 2.72, "DD-r²SCAN": 3.05, "HISS": 3.26, "r²SCAN": 1.88}, {"member": "(0/-1)", "note": "It lies on site 1 of O's 2 kinds (4 Hf at a mean 2.20 Å in the crystal). 0 is never the stable charge. -1 is never the stable charge. Its own record has further notes.", "HSE06": 2.9, "DD-r²SCAN": 3.14, "HISS": 3.4, "r²SCAN": 1.89}, {"member": "(-1/-2)", "note": "It lies on site 1 of O's 2 kinds (4 Hf at a mean 2.20 Å in the crystal). -1 is never the stable charge.", "HSE06": 2.94, "DD-r²SCAN": 3.48, "HISS": 3.64, "r²SCAN": 2.23}], "agreement": {"margin": 0.03, "all methods": {"on_each_member's_sign": {"agree": 4, "disagree": 0}, "on_each_pair's_order": {"agree": 4, "disagree": 0}}, "DD-r²SCAN against HSE06": {"on_each_member's_sign": {"agree": 4, "disagree": 0}, "on_each_pair's_order": {"agree": 5, "disagree": 0}, "mean_difference": 0.405, "mean_absolute_difference_as_percent_of_the_mean_size": 14.1, "mean_absolute_difference_in_changes_between_members_as_percent_of_their_mean_size": 136.7}, "HISS against HSE06": {"on_each_member's_sign": {"agree": 4, "disagree": 0}, "on_each_pair's_order": {"agree": 5, "disagree": 0}, "mean_difference": 0.587, "mean_absolute_difference_as_percent_of_the_mean_size": 20.4, "mean_absolute_difference_in_changes_between_members_as_percent_of_their_mean_size": 84.8}, "r²SCAN against HSE06": {"on_each_member's_sign": {"agree": 4, "disagree": 0}, "on_each_pair's_order": {"agree": 4, "disagree": 0}, "mean_difference": -0.83, "mean_absolute_difference_as_percent_of_the_mean_size": 28.8, "mean_absolute_difference_in_changes_between_members_as_percent_of_their_mean_size": 124.1}}}, {"quantity": "the mean of the two charges' relaxation energies, in eV", "methods_and_checks": ["DFT, in supercells of 120 to 224 sites, with the screened hybrid HSE06, r²SCAN with 1/ε∞ of exact exchange (DD-r²SCAN), the middle-range hybrid HISS and plain r²SCAN. Each has its own band edges and its own curves, along the line between the two charges' minima. A small v is a vacancy. These missed their lab check: 20 in HSE06, mostly in GaN, were too large by 0.17 eV on average (53% of their mean), as an offset and not a factor, though changes within a host were good to 28%."], "members": [{"member": "(+3/+2)", "note": "It lies on site 2 of O's 2 kinds (3 Hf at a mean 2.08 Å in the crystal). +2 is never the stable charge. Its own record has further notes. In C_O–Zr_Hf(+3), C has left its site.", "DD-r²SCAN": 1.19, "HISS": 1.23, "r²SCAN": 1.08}, {"member": "(+2/+1)", "note": "It lies on site 2 of O's 2 kinds (3 Hf at a mean 2.08 Å in the crystal). +2 is never the stable charge. Its own record has further notes.", "HSE06": 1.22, "DD-r²SCAN": 1.27, "HISS": 1.3}, {"member": "(0/-1)", "note": "It lies on site 1 of O's 2 kinds (4 Hf at a mean 2.20 Å in the crystal). 0 is never the stable charge. -1 is never the stable charge. Its own record has further notes. HSE06's, DD-r²SCAN's, HISS's and r²SCAN's rest on an extended curve.", "HSE06": 2.77, "DD-r²SCAN": 2.89, "HISS": 2.94, "r²SCAN": 2.55}, {"member": "(-1/-2)", "note": "It lies on site 1 of O's 2 kinds (4 Hf at a mean 2.20 Å in the crystal). -1 is never the stable charge.", "HSE06": 0.97, "r²SCAN": 0.91}]}, {"quantity": "the classical barrier to capturing an electron, in eV, where the level is in the gap and the curves give one under 2.5", "methods_and_checks": ["DFT, in supercells of 120 to 224 sites, with the screened hybrid HSE06, r²SCAN with 1/ε∞ of exact exchange (DD-r²SCAN), the middle-range hybrid HISS and plain r²SCAN. Each has its own band edges and its own curves, along the line between the two charges' minima. A small v is a vacancy. These missed their lab check: half of 16 in HSE06 were 0.12 to 2.3 eV where the measured activation energy is under 0.09, so a high one doesn't show that the real capture is slow."], "members": [{"member": "(+3/+2)", "note": "It lies on site 2 of O's 2 kinds (3 Hf at a mean 2.08 Å in the crystal). +2 is never the stable charge. Its own record has further notes. In C_O–Zr_Hf(+3), C has left its site."}, {"member": "(+2/+1)", "note": "It lies on site 2 of O's 2 kinds (3 Hf at a mean 2.08 Å in the crystal). +2 is never the stable charge. Its own record has further notes."}, {"member": "(0/-1)", "note": "It lies on site 1 of O's 2 kinds (4 Hf at a mean 2.20 Å in the crystal). 0 is never the stable charge. -1 is never the stable charge. Its own record has further notes. HSE06's, DD-r²SCAN's, HISS's and r²SCAN's rest on an extended curve.", "HSE06": 0.06, "DD-r²SCAN": 0.01, "HISS": 0.05, "r²SCAN": 0.07}, {"member": "(-1/-2)", "note": "It lies on site 1 of O's 2 kinds (4 Hf at a mean 2.20 Å in the crystal). -1 is never the stable charge."}]}, {"quantity": "the classical barrier to capturing a hole, in eV, where the level is in the gap and the curves give one under 2.5", "methods_and_checks": ["DFT, in supercells of 120 to 224 sites, with the screened hybrid HSE06, r²SCAN with 1/ε∞ of exact exchange (DD-r²SCAN), the middle-range hybrid HISS and plain r²SCAN. Each has its own band edges and its own curves, along the line between the two charges' minima. A small v is a vacancy. These missed their lab check: half of 16 in HSE06 were 0.12 to 2.3 eV where the measured activation energy is under 0.09, so a high one doesn't show that the real capture is slow."], "members": [{"member": "(+3/+2)", "note": "It lies on site 2 of O's 2 kinds (3 Hf at a mean 2.08 Å in the crystal). +2 is never the stable charge. Its own record has further notes. In C_O–Zr_Hf(+3), C has left its site."}, {"member": "(+2/+1)", "note": "It lies on site 2 of O's 2 kinds (3 Hf at a mean 2.08 Å in the crystal). +2 is never the stable charge. Its own record has further notes."}, {"member": "(0/-1)", "note": "It lies on site 1 of O's 2 kinds (4 Hf at a mean 2.20 Å in the crystal). 0 is never the stable charge. -1 is never the stable charge. Its own record has further notes. HSE06's is not found, as the level stops moving. r²SCAN's rests on an extended curve.", "r²SCAN": 0.01}, {"member": "(-1/-2)", "note": "It lies on site 1 of O's 2 kinds (4 Hf at a mean 2.20 Å in the crystal). -1 is never the stable charge. HSE06's, DD-r²SCAN's, HISS's and r²SCAN's rest on an extended curve."}]}]}